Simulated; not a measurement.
{"formula": "Mg30SnVO32", "space_group": "P4/mmm", "property": "relaxed structure and formation energy", "method": {"name": "r²SCAN+U (U = 1 eV on V)", "program": "dft", "known_error": "On oxides and halides with a U in our tests, it missed measured formation enthalpies by 0.03 eV per atom and volumes by 1% on average. Its competing phases and elements may have used any of our builds. Put on one zero, their energies agreed within 0.13 meV per atom in nine of ten, but about one magnetic run in fifty ended in another state."}, "notes": ["A learned potential took the relaxation's first steps, and DFT finished it. No distortion of lower symmetry was looked for, except any that an order of spins or orbitals brings, so the crystal may be unstable against one.", "The values with spin–orbit coupling rest on a further run, with no atom moved and the spins started along c. All the others leave it out.", "The hull is built from a list of measured and predicted phases of these elements, in the same method. Most of those were relaxed by a learned potential and then loosely by DFT, which in a few left the potential's cell as it was.", "The energies of the metals with a U, and of O₂, F₂ and Cl₂, each have a shift that is fitted to measured formation enthalpies.", "A label such as Mg1 counts that element's sites, in the structure's order.", "In our tests on oxides, the gap in r²SCAN with a U missed measured ones by 0.5 eV on average, and was about as often too wide as too narrow.", "r²SCAN+U can choose the wrong magnetic order, or give one to a crystal that really has none."], "caution": "Some of these results are doubtful; see the notes after them.", "structure": {"cell": {"a": 8.505, "c": 8.501}, "sites": [["Mg", "1a", 0, 0, 0], ["Mg", "1c", 0.5, 0.5, 0], ["Mg", "2e", 0, 0.5, 0.5], ["Mg", "2f", 0, 0.5, 0], ["Mg", "4j", 0.2505, 0.2505, 0], ["Mg", "4k", 0.2539, 0.2539, 0.5], ["Mg", "8s", 0.2544, 0, 0.2456], ["Mg", "8t", 0.25, 0.5, 0.2491], ["Sn", "1b", 0, 0, 0.5], ["V", "1d", 0.5, 0.5, 0.5], ["O", "2g", 0, 0, 0.2293], ["O", "2h", 0.5, 0.5, 0.2453], ["O", "4i", 0, 0.5, 0.246], ["O", "4l", 0.2533, 0, 0], ["O", "4m", 0.2703, 0, 0.5], ["O", "4n", 0.2507, 0.5, 0], ["O", "4o", 0.2484, 0.5, 0.5], ["O", "8r", 0.2499, 0.2499, 0.2504]], "relaxed_in": "r²SCAN+U (U = 1 eV on V)", "before_relaxation": {"source": "a calculated one from the Materials Project", "space_group": "P4/mmm", "cell": {"a": 8.603, "c": 8.598}, "sites": [["Mg", "1a", 0, 0, 0], ["Mg", "1c", 0.5, 0.5, 0], ["Mg", "2e", 0, 0.5, 0.5], ["Mg", "2f", 0, 0.5, 0], ["Mg", "4j", 0.2505, 0.2505, 0], ["Mg", "4k", 0.254, 0.254, 0.5], ["Mg", "8s", 0.2544, 0, 0.2458], ["Mg", "8t", 0.25, 0.5, 0.2493], ["Sn", "1b", 0, 0, 0.5], ["V", "1d", 0.5, 0.5, 0.5], ["O", "2g", 0, 0, 0.2298], ["O", "2h", 0.5, 0.5, 0.245], ["O", "4i", 0, 0.5, 0.2464], ["O", "4l", 0.2532, 0, 0], ["O", "4m", 0.2699, 0, 0.5], ["O", "4n", 0.2507, 0.5, 0], ["O", "4o", 0.2479, 0.5, 0.5], ["O", "8r", 0.2498, 0.2498, 0.2506]]}}, "values": {"formation_energy_eV_per_atom": -2.904, "energy_above_hull_meV_per_atom": 76, "band_gap_eV": 2.39, "density_g_per_cm3": 3.81, "volume_Å3_per_atom": 9.61, "magnetic_order": "ferromagnetic", "kind_of_order_is_decided_in_this_method": false, "net_moment_μB_per_formula_unit": 3.0, "formation_energy_with_spin_orbit_eV_per_atom": -2.904, "band_gap_with_spin_orbit_eV": 2.39, "dimensions_of_bonding": 3, "is_polar": false, "nearest_neighbours_Å": {"Mg–O": 1.95, "V–O": 2.14, "Sn–O": 2.3}, "neighbours": {"Mg1, Mg2 and Mg4": "6 O at 1.95 to 2.15 Å [MgO₆ octahedron, uneven bonds]", "Mg3": "6 O (2 at 1.95, 2 at 2.11 and 2 at 2.16 Å) [MgO₆ octahedron, uneven bonds]", "Mg5, Mg6, Mg7 and Mg8": "6 O at 2.09 to 2.17 Å [MgO₆ octahedron, angles 85 to 97°]", "Sn": "6 O at 2.30 Å [SnO₆ octahedron]", "V": "6 O (4 at 2.14 and 2 at 2.16 Å) [VO₆ octahedron]", "O1 and O5": "5 Mg at 1.95 to 2.17 Å and 1 Sn at 2.30 Å", "O2 and O7": "5 Mg at 2.09 to 2.13 Å and 1 V at 2.14 to 2.16 Å", "O3, O4, O6 and O8": "6 Mg at 2.09 to 2.16 Å"}, "shortest_distances_of_other_pairs_Å": {"Mg–Mg": 2.95, "Mg–V": 2.96, "Mg–Sn": 3.05}, "lowest_mixture_of_other_formulas": [{"formula": "MgO", "space_group": "Fm-3m", "share_of_atoms": 0.906, "formation_energy_eV_per_atom": -3.047, "structure_is_from": "the Materials Project"}, {"formula": "MgV2O4", "space_group": "I4_1/a", "share_of_atoms": 0.055, "formation_energy_eV_per_atom": -2.7, "structure_is_from": "the Materials Project"}, {"formula": "Mg2SnO4", "space_group": "P4_122", "share_of_atoms": 0.027, "formation_energy_eV_per_atom": -2.595, "structure_is_from": "Alexandria"}, {"formula": "Sn", "share_of_atoms": 0.012}], "energy_above_that_mixture_meV_per_atom": 76}, "notes_on_the_results": {"notes": ["Through its 6 O, each Mg shares edges with 10 to 12 Mg, 0 to 1 Sn and 0 to 1 V, and corners with 2 to 6 Mg (Mg–O–Mg 173 to 180°), 0 to 2 Sn and 0 to 2 V. Through its 6 O, Sn shares edges with 12 Mg, and corners with 6 Mg. Through its 6 O, V shares edges with 12 Mg, and corners with 6 Mg.", "The formation energy is relative to hcp Mg, grey Sn, V's fitted energy and O₂'s fitted energy.", "No other structure of this formula was found to lie lower.", "The magnetic order is undecided, since the lowest states are too close to rank with confidence. The spins lie 8.5 Å or more apart and hardly couple, so they would be paramagnetic at all but the lowest temperatures.", "The gap depends on the order: in r²SCAN+U and on the same k-points, another state, with opposed spins and no net moment, has a gap that is 0.07 eV wider.", "Occupations of the d shells' natural orbitals, out of 1 for each spin, with U = 1 eV on V: V, majority 0.99 × 3, 0.16 × 2 and minority 0.14, 0.13, 0.05 × 3.", "Whether the band gap is direct is left open, since the calculated cell is nearly 32 copies of a smaller one, whose bands it folds together."]}, "run_times": {"relaxation_and_ground_state": ["The learned potential PET-OMat, first guess at the structure, which DFT may not use (64 atoms): 9 s on 4 vCPUs (AMD EPYC).", "r²SCAN+U single point, 10 runs (spin-polarised): from 14 s (64 atoms, 3×3×3 k-mesh, light settings) to 49 s (128 atoms, 8 k-points, light settings) on 16 vCPUs, summing to 5.2 min.", "r²SCAN+U relaxation (64 atoms, 3×3×3 k-mesh, spin-polarised, 5 steps): 29 s on 16 vCPUs (Intel Xeon).", "r²SCAN+U single point (64 atoms, 3×3×3 k-mesh, light settings): 56 s on 4 vCPUs (Intel Xeon).", "r²SCAN+U single point with band energies, 3 runs (64 atoms, spin-polarised): from 30 s (54 k-points, bands at 28 k-points) to 50 s (3×3×3 k-mesh, bands at 14 k-points) on 16 vCPUs, summing to 2.1 min.", "r²SCAN+U+SOC single point with band energies (64 atoms, 3×3×3 k-mesh, bands at 14 k-points): 3.0 min on 16 vCPUs (Intel Xeon).", "Together these used 2.9 vCPU-hours."]}}